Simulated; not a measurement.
{"formula": "Ag4Zn15Al", "space_group": "P4/mmm", "property": "optical response and colour of a metal", "method": {"name": "r²SCAN", "program": "dft", "known_error": "In our tests on 21 metals, its reflectance near 633 nm missed the measured one by 4 percentage points in the median, but by 19 to 28 in copper, TiN and AuAl₂, and in an earlier test by 38 in VN."}, "notes": ["The spectrum is that of independent particles, without local fields or spin–orbit coupling. The free electrons' damping isn't calculated, but taken as 0.1 eV. The transitions between bands are smeared by 0.1 eV, and their lifetimes, which would smooth peaks and dips, are left out.", "A reflectance is a flat surface's at normal incidence, and the colour is that of its mirror reflection in daylight. They and ε are means over polarisations. The film is free-standing and has that mean ε, and the sunlight is AM1.5G. The sphere is far smaller than the wavelength, and a value for a range is a mean over photon energy.", "r²SCAN puts the filled d bands of Ag too high, so any transitions from them begin too low, in a true metal by some tenths of an eV.", "The lowest plasmon is taken as the first energy at which ε₁ rises through zero with an ε₂ under 2, or under 5 if that zero is sharp. The strongest peak of energy loss can lie far higher. Over 8 eV ε₁ often grazes zero, so the plasmon can be many eV wide, and another zero could have counted. Its energy hasn't been tested against measurement."], "values": {"unscreened_plasma_energy_of_free_electrons_eV": 8.06, "least_unscreened_plasma_energy_over_polarisations_eV": 7.04, "polarisation_of_plasmon_and_onset": "across c", "lowest_plasmon_eV": 11.4, "interband_onset_eV": null, "reflectance_percent": {"450 nm": 78, "550 nm": 85, "633 nm": 87, "650 nm": 88}, "permittivity_at_633_nm": {"ε1": -31, "ε2": 14}, "interband_ε2": {"0.5 eV": 116, "0.75 eV": 91, "1 eV": 70, "1.25 eV": 38, "1.5 eV": 23, "2 eV": 12, "3 eV": 8.1, "5 eV": 2.3}, "plasmonic_quality_−ε1/ε2_at_633_nm": 2.3, "colour_CIELAB": {"L*": 94, "a*": 0, "b*": 5, "C*": 5}, "sunlight_absorbed_by_an_opaque_piece_percent": 13, "daylight_through_a_10_nm_film_percent": 21, "width_of_hyperbolic_range_eV": 0.0, "absorption_of_a_small_sphere_in_water_um2_per_um3": {"400 to 700 nm": 8.6, "700 to 1350 nm": 1.1}, "mean_interband_ε2_from_800_to_2500_nm": 64}, "structure": {"cell": {"a": 3.878, "c": 19.729}, "sites": [["Ag", "2g", 0, 0, 0.1999], ["Ag", "2g", 0, 0, 0.4009], ["Zn", "1c", 0.5, 0.5, 0], ["Zn", "2e", 0, 0.5, 0.5], ["Zn", "2h", 0.5, 0.5, 0.2012], ["Zn", "2h", 0.5, 0.5, 0.3998], ["Zn", "4i", 0, 0.5, 0.0981], ["Zn", "4i", 0, 0.5, 0.3005], ["Al", "1a", 0, 0, 0]], "relaxed_in": "r²SCAN", "starting_structure": "a calculated one from the Alexandria database"}, "ground_state": {"method": "r²SCAN", "program": "dft", "energy_above_hull_meV_per_atom": 50, "magnetic_order": "none"}, "notes_on_the_results": {"notes": ["The free electrons' plasma energy is 8.06 eV (8.5 across c and 7.0 along c). The plasmon is given for light polarised across c, where the crystal conducts best. With the transitions between bands, the lowest plasmon lies at 11.40 eV, where that polarisation's ε₁ rises through zero and ε₂, with the free electrons' part, is 1.1.", "For light polarised across c, the ε₂ of the transitions between bands is already over 1 at 0.3 eV, the lowest energy that is looked at, so no onset is given. A clear window, in which it stays under 1 just above the plasmon, is looked for only where the plasmon lies under 5 eV.", "At 633 nm, depending on the polarisation, it reflects 88% across c and 86% along c, a contrast of 3 points by the unrounded values.", "The absorption of a small sphere of it in water has no strong, clear peak between 0.5 and 5 eV, but rises to 171 μm² per μm³ by 5 eV. The sphere's plasmon needs ε₁ near −3.5 and a small ε₂."]}, "run_times": {"this_property": ["r²SCAN single point with independent-particle optics (20 atoms, 256 k-points, 128-point k-mesh for the optics, 226 bands, k·p interpolation between the k-points): 5.9 min on 4 vCPUs (Intel Xeon)."]}}